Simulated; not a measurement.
{"material": "amorphous In₄₁Sn₃₅Ga₂₄ oxide", "family": "amorphous oxide semiconductors", "design": {"base": "In", "second": "Ga", "second_percent": 24, "third": "Sn", "third_percent": 35, "fourth": null, "fourth_percent": 0}, "nominal_atomic_percent": {"Ga": 8.97, "In": 15.33, "O": 62.62, "Sn": 13.08}, "method": "The learned potential PET-MAD-S 1.6 cooled 6 melts of about 99 atoms (starting temperature 3500 to 4000 K) at 78 to 250 K/ps, with its pressure corrected to DFT's, to 45% of their starting temperature, and then to 300 K in a few ps. r²SCAN+rVV10 then relaxed each glass's atoms and volume at 0 K. Springs kept the hot anions from pairing. So fast a quench leaves more disorder than a real glass has, and the composition may really crystallise or unmix. VASP then calculated the cells in r²SCAN+rVV10 at one k-point, without spin. A cell counts as relaxed if no force is over 0.15 eV/Å. A learned potential proposes how the ions follow a strain or a field, and directions in which it slides are pinned. That can leave one cell's modulus a fifth too high. The moduli are Voigt's averages, an upper bound. Neighbours are counted within 1.32 times the cation's usual distance to its three nearest anions, and their means are over the cations. The mean bond length averages each kind of bond's median. The formation energy is from the elements' crystals and molecules, whose runs had their own cutoff and k-meshes, with no correction. The electrons' responses are plain r²SCAN's. ε∞ is from our DFT code, by perturbation theory on a 3×3×3 mesh, with the cells as VASP had relaxed them. The ions' part of κ is VASP's, with Born charges from a finite field at one k-point. The spectrum is VASP's, of independent electrons on a 3×3×3 mesh, with the empty bands raised by HSE06's shift. Tauc's line is fitted where α is 30,000 to 200,000 per cm, and no gap is given where it ends well below the cells' lowest transitions. The index is at 633 nm, from our DFT code's ε∞, with that spectrum's dispersion.", "check_against_measurements": {"summary": "Against measurements on dense films and bulk glasses of oxides and oxynitrides, this method's mean error, and its root-mean-square error in a change, were: density 1% low and 5% (45 cases); Young's modulus 18% low and 21% (29 cases); index 1% high and 3% (34 cases); dielectric constant κ 3% low and 37% (76 cases); Tauc gap 13% low and 23% (31 cases, and 1 with no value). Over amorphous materials of all sorts, they were 1% high and 2% for 50 bond lengths, and 1% high and 13% for 53 coordination numbers. No formation energy or thermal conductivity was compared. Those cases had ε∞ from VASP's finite field at one k-point, so the index and κ with our DFT code's ε∞ haven't been compared with measurements.", "properties": {"density": {"bar": "met", "least_change_taken_as_resolved": "12%"}, "Young's modulus": {"bar": "missed, with an error in a change of 21% (23% among films), against a bar of 11% and 64% for predicting no change", "least_change_taken_as_resolved": "26%"}, "refractive index": {"bar": "missed, with an error in a change of 4.1% among films, against a bar of 3.5% and 19% for predicting no change", "least_change_taken_as_resolved": "7%"}, "dielectric constant κ": {"bar": "missed, with an error in a change of 37% (45% among films), against a bar of 15% and 90% for predicting no change", "least_change_taken_as_resolved": "57%"}, "mean bond length": {"bar": "missed, with an error in a change of 2.7% among films, against a bar of 2% and 22% for predicting no change", "least_change_taken_as_resolved": "4%"}, "mean coordination number": {"bar": "missed, with an error in a change of 13% (15% among films), against a bar of 10% and 69% for predicting no change", "least_change_taken_as_resolved": "17%"}}}, "density_g_per_cm3": {"mean": 6.46, "standard_error": 0.042, "cells": 6}, "youngs_modulus_gpa": {"mean": 118.767, "standard_error": 3.408, "cells": 6}, "refractive_index": {"mean": 2.118, "standard_error": 0.008, "cells": 4}, "static_dielectric_constant": {"mean": 14.903, "standard_error": 0.538, "cells": 4}, "mean_coordination": {"mean": 5.509, "standard_error": 0.038, "cells": 6}, "mean_bond_length_angstrom": {"mean": 2.071, "standard_error": 0.003, "cells": 6}, "formation_energy_ev_per_atom": {"mean": -1.822, "standard_error": 0.003, "cells": 6}, "reuss_lower_bound_on_youngs_modulus_gpa": 110.773, "neighbours": {"Ga": {"O": {"number": 4.774, "median_distance_angstrom": 1.913}}, "In": {"O": {"number": 5.659, "median_distance_angstrom": 2.157}}, "O": {"Ga": {"number": 0.68, "median_distance_angstrom": 1.913}, "In": {"number": 1.384, "median_distance_angstrom": 2.157}, "Sn": {"number": 1.223, "median_distance_angstrom": 2.06}}, "Sn": {"O": {"number": 5.833, "median_distance_angstrom": 2.06}}}, "notes_on_the_results": {"remarks": ["1 of the 6 melts showed Bragg peaks at first, and ended amorphous only when cooled again, faster.", "HSE06's highest filled and lowest empty levels at Γ, which may be a defect's, lie 2.29, 2.33, 2.33, 2.44 eV apart in the cells. It puts the six levels on each side of the gap 1.11 eV further apart, on average, than r²SCAN does.", "No Tauc gap is given, since the fitted line ends below the cells' lowest transitions.", "The cells' own indices are 2.140, 2.115, 2.111, 2.105, and those cells' mean density is 6.488 g/cm³."]}, "run_times": ["r²SCAN response to a field in our DFT code, 4 runs (99 atoms): 26 to 31 s each on one H100."]}